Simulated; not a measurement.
{"formula": "V4GaC2P", "space_group": "P-6m2", "property": "orbital make-up of the electronic states", "method": {"name": "r²SCAN, with Löwdin's projections of the states", "program": "our DFT code", "known_error": "In our tests on 61 crystals, our DFT code and VASP agreed within 0.05 eV on a centre and 1 point on a share nine times in ten, but another choice of orbitals often changes a share by 10 to 60% of itself, and typically moves a centre by 0.1 eV, or by 0.3 for an early metal's d and 0.7 for a metal's p."}, "notes": ["Our DFT code projects the states on free atoms' orbitals, made orthogonal by Löwdin's method, and our own script averages over energy, so counts and shares are approximate.", "A shell's centre is the mean energy of the middle 80% of its filled states, over all its element's atoms, and its marks are the means around their 10% and 90% points. Its count includes its share of the bonds, so a formally empty shell has one too.", "Energies are from the Fermi level, and states are counted down to −17 eV. A shell may have gaps between its marks, so its centre is a mean and needn't be a level. Weight in a distant band can pull a mark far out, and the centre too.", "Densities of states are of both spins, and are converged to about 5%, except beside narrow peaks and in dips. Those at the Fermi level are averaged over about 0.1 eV, so beside a steep edge they take in its tail.", "The rest of the states lies in shells that aren't named, such as most elements' outer s, or in no orbital, as between the atoms. Most metals' empty p shells aren't projected on, so their neighbours' counts and shares take in part of that weight."], "values": {"filled_shells": {"V 3d": {"electrons_per_atom": 3.9, "centre_eV": -2.94, "lower_mark_eV": -7.1, "upper_mark_eV": -0.5}, "Ga 4s": {"electrons_per_atom": 1.2, "centre_eV": -6.6, "lower_mark_eV": -9.4, "upper_mark_eV": -3.4}, "Ga 4p": {"electrons_per_atom": 2.3, "centre_eV": -3.4, "lower_mark_eV": null, "upper_mark_eV": -1.5}, "C 2p": {"electrons_per_atom": 3.3, "centre_eV": -4.7, "lower_mark_eV": -6.3, "upper_mark_eV": -3.5}, "P 3p": {"electrons_per_atom": 3.6, "centre_eV": -4.67, "lower_mark_eV": -7.6, "upper_mark_eV": -1.9}}, "states_at_the_fermi_level_per_eV_per_atom": 0.5, "mean_states_per_eV_per_atom_in_ranges_from_the_fermi_level": {"−1.5 to 0 eV": 0.42, "−0.3 to 0 eV": 0.38, "0 to 0.3 eV": 0.62, "0 to 1.5 eV": 0.92}, "shares_at_the_fermi_level_percent": {"V 3d": 90, "Ga 4p": 3, "C 2p": 2, "P 3p": 1, "Ga 4s": 1, "the rest": 3}, "states_at_the_fermi_level_per_eV_per_atom_of_its_element": {"V 3d": 0.91, "Ga 4s": 0.024, "Ga 4p": 0.11, "C 2p": 0.046, "P 3p": 0.057}}, "structure": {"cell": {"a": 2.993, "c": 11.777}, "sites": [["V", "2g", 0, 0, 0.3601], ["V", "2h", "1/3", "2/3", 0.1758], ["Ga", "1a", 0, 0, 0], ["C", "2i", "2/3", "1/3", 0.2633], ["P", "1d", "1/3", "2/3", 0.5]], "relaxed_in": "r²SCAN", "starting_structure": "a calculated one from the Open Quantum Materials Database"}, "ground_state": {"method": "r²SCAN", "program": "our DFT code", "energy_above_hull_meV_per_atom": 0, "magnetic_order": "none"}, "notes_on_the_results": {"notes": ["Part of Ga 4p lies far down, among the s bands, which pull its lower mark down to −8.0 eV, so that isn't given as a value.", "Within 1.5 eV of the Fermi level the density of states, per eV and atom and averaged over about 0.1 eV, is highest (1.52) at +1.30 eV. Within 1.5 eV of the Fermi level it is lowest (0.24) at −0.75 eV."]}, "run_times": {"this_property": ["Our DFT code, r²SCAN single point with density of states (8 atoms, 588 k-points, 3,750-point k-mesh for the density of states): 43 s on 4 vCPUs (AMD EPYC)."]}}